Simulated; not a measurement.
{"formula": "Ba3As4", "space_group": "Fdd2", "property": "relaxed structure and formation energy", "method": {"name": "r²SCAN+rVV10", "program": "dft", "known_error": "On compounds with a large volume per atom in our tests, it missed measured formation enthalpies by 0.06 eV per atom and volumes by 1.7% on average. Its competing phases and elements may have used any of our builds. Put on one zero, their energies agreed within 0.13 meV per atom in nine of ten, but about one magnetic run in fifty ended in another state."}, "notes": ["A learned potential took the relaxation's first steps, and DFT finished it. No distortion of lower symmetry was looked for, except any that an order of spins or orbitals brings, so the crystal may be unstable against one.", "The hull is built from a list of measured and predicted phases of these elements, in the same method. Most of those were relaxed by a learned potential and then loosely by DFT, which in a few left the potential's cell as it was.", "A label such as Ba1 counts that element's sites, in the structure's order.", "The formation energy is relative to bcc Ba and grey As.", "Our list of phases has no other structure of this formula, so none was compared."], "caution": "Some of these results are doubtful; see the notes after them.", "values": {"formation_energy_eV_per_atom": -1.213, "energy_above_hull_meV_per_atom": 0, "cohesive_energy_eV_per_atom": 3.92, "band_gap_eV": 0.62, "gap_is_direct": true, "least_direct_gap_eV": 0.62, "density_g_per_cm3": 5.16, "volume_Å3_per_atom": 32.7, "magnetic_order": "none", "dimensions_of_bonding": 3, "is_polar": true, "nearest_neighbours_Å": {"As–As": 2.46, "Ba–As": 3.27}, "neighbours": {"Ba1": "8 As at 3.27 to 3.51 Å", "Ba2": "8 As at 3.35 to 3.48 Å", "As1": "2 As at 2.46 and 2.56 Å (119° apart) and 6 Ba at 3.37 to 3.43 Å", "As2": "1 As at 2.46 Å and 6 Ba at 3.27 to 3.51 Å"}, "lowest_mixture_of_other_formulas": [{"formula": "Ba2As3", "space_group": "P2_1/c", "share_of_atoms": 0.714, "formation_energy_eV_per_atom": -1.14, "structure_is_by_analogy": true}, {"formula": "BaAs", "space_group": "P-62m", "share_of_atoms": 0.286, "formation_energy_eV_per_atom": -1.303, "structure_is_by_analogy": true}], "energy_above_that_mixture_meV_per_atom": -26}, "structure": {"cell": {"a": 15.421, "b": 18.823, "c": 6.309}, "sites": [["Ba", "8a", 0, 0, 0], ["Ba", "16b", -0.001, 0.1675, 0.4907], ["As", "16b", 0.083, 0.0002, 0.4967], ["As", "16b", 0.0901, 0.3288, 0.498]], "relaxed_in": "r²SCAN+rVV10", "before_relaxation": {"source": "a calculated one, made by putting other elements into a structure from the Materials Project or the Crystallography Open Database and relaxing it with the learned potential PET-OMat", "space_group": "Fdd2", "cell": {"a": 15.609, "b": 19.075, "c": 6.414}, "sites": [["Ba", "8a", 0, 0, 0], ["Ba", "16b", 0, 0.1675, 0.4852], ["As", "16b", 0.0823, 0.0007, 0.492], ["As", "16b", 0.0892, 0.3293, 0.4943]]}}, "notes_on_the_results": {"notes": ["With a gap as narrow as this crystal's, r²SCAN+rVV10 can put the wrong valley lowest, as it does in Ge.", "Through its 8 As, Ba1 shares faces with 6 Ba, edges with 6 Ba, and corners with 8 Ba. Through its 8 As, Ba2 shares faces with 7 Ba, edges with 5 Ba, and corners with 8 Ba.", "The relaxed crystal is itself among the listed phases, one built by analogy with a form of Ba₃P₄.", "No moments survive from a start with parallel spins.", "The band gap is direct, at Γ.", "At its size, the gap in r²SCAN+rVV10 is typically 20 to 40% too narrow, by our tests, and can be under half the real one."]}, "run_times": {"relaxation_and_ground_state": ["The learned potential PET-MAD, first guess at the structure, which DFT may not use (14 atoms): 17 s on 4 vCPUs (AMD EPYC).", "r²SCAN+rVV10 single point, 2 runs (14 atoms): 26 s (81 k-points) and 33 s (24 k-points, spin-polarised) on 4 vCPUs (AMD EPYC).", "r²SCAN+rVV10 relaxation (14 atoms, 45 k-points, 5 steps): 14 s on 16 vCPUs (AMD EPYC).", "r²SCAN+rVV10 single point with band energies (14 atoms, 48 k-points, bands at 88 k-points): 33 s on 16 vCPUs (AMD EPYC).", "r²SCAN+rVV10 single point with band energies (14 atoms, 48 k-points, bands at 4 k-points): 27 s on 4 vCPUs (AMD EPYC).", "Together these used 19 vCPU-minutes."]}}